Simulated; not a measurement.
{"formula": "SnPO3F", "space_group": "P2_1/c", "property": "point defect", "of": {"defect": "Co on Sn's site"}, "method": {"name": "r²SCAN+rVV10 supercell at one k-point, searched from several starting structures in PBEsol, corrected for its size, and set against HSE06's band edges", "program": "VASP 6.6.1, with our DFT code for the band edges and the permittivity, and pydefect 0.10.1 for the correction", "known_error": "Twenty-nine levels of Ti to Cu, nearly all in tetrahedral semiconductors, were 0.2 eV from measured ones on average, but both in gaps of over 3.5 eV were 0.8 too high; formation energies were 0.5 eV off for Schottky and Frenkel pairs, nearly all in halides, and a like calculation of neutral oxygen vacancies was 0.8 eV off."}, "notes": ["Charges from +3 to −3 were calculated, in a supercell of 96 atoms whose images lie 10.3 Å apart. There, at one mean-value k-point, away from Γ, VASP relaxed 41 defect structures with PBEsol, and then, with r²SCAN+rVV10, the best at each charge that the defect held. A relaxation stops, often at its first step in the second functional, once it is predicted to gain under 4 meV more in the first or 8 meV in the second, and that gain is counted. One that runs out of steps may have up to 50 meV left. The size correction (after Kumagai and Oba) uses a static permittivity of 7.8 to 8.9 by axis.", "Only the nearest neighbours are listed, so longer bonds may be left out.", "The remaining notes are on the crystal's structure and ground state.", "The gap in r²SCAN+rVV10 is typically 20 to 30% too narrow, by our tests."], "caution": "Some of these results are doubtful; see the notes after them.", "values": {"stable_charges": null, "transition_levels": null, "formation_energy_with_fermi_level_at_valence_band_top_eV": null, "formation_energy_with_fermi_level_in_mid_gap_eV": null}, "structure": {"cell": {"a": 4.623, "b": 12.443, "c": 6.099, "beta": 98.1}, "sites": [["Sn", "4e", 0.0289, 0.1249, 0.2655], ["P", "4e", 0.4029, 0.6483, 0.8419], ["O", "4e", 0.2132, 0.7302, 0.7071], ["O", "4e", 0.2401, 0.5752, 0.9829], ["O", "4e", 0.3138, 0.1948, 0.5387], ["F", "4e", 0.4998, 0.5718, 0.6614]], "relaxed_in": "r²SCAN+rVV10", "starting_structure": "a calculated one from the Materials Project"}, "ground_state": {"method": "r²SCAN+rVV10", "program": "our DFT code", "energy_above_hull_meV_per_atom": 0, "magnetic_order": "none"}, "notes_on_the_results": {"notes": ["The band edges are HSE06's, by our DFT code, 4.5 eV apart. Aligned by the mean electrostatic potential, HSE06's valence-band top lies 0.41 eV below r²SCAN+rVV10's, and its conduction-band bottom 0.37 eV above r²SCAN+rVV10's, whose gap is 3.67 eV with the supercell's settings. These values leave out spin–orbit coupling, which narrows the ground state's gap by 0.02 eV. Unless it is said below, a deep level stays put while those edges move, so its depth changes by that edge's shift.", "The defect's levels aren't settled, since at a charge of +2 the whole cell rearranged. Started from the same rearrangement, the perfect supercell gains nothing that matters in PBEsol, so the rearrangement is the defect's own, and reaches too far for this cell.", "The study goes on without counting those runs of the defect, so none of the numbers below is settled. That leaves no calculated state at a charge of +2, though one there may be stable. It may lie far lower, so any formation energy below may be far too high, and any charge beyond those that were calculated is a guess. As the Fermi level rises through the gap, the defect's charge goes from +1 to 0, then −1, then −3. (+1/0) lies 0.36 eV above the valence-band top and 4.10 eV below the conduction-band bottom. (0/−1) lies 3.36 eV above the valence-band top and 1.10 eV below the conduction-band bottom. (−1/−3) lies 4.23 eV above the valence-band top and 0.23 eV below the conduction-band bottom. It takes more than one electron at once (negative U), and there the charge −2 lies 0.25 eV higher.", "At a charge of +1, with four unpaired electrons and 78% of the atoms' spin on one Co, it has 4 O at 1.84 to 1.89 Å, where Sn had 3 O at 2.14 to 2.20 Å, and lies 0.8 Å off the site, and one F atom has moved 0.8 Å towards the defect's site. At a charge of 0, with three unpaired electrons and 93% of the atoms' spin on one Co, it has 4 O at 1.94 to 2.09 Å, where Sn had 3 O at 2.14 to 2.20 Å, and lies 0.9 Å off the site. At a charge of −1, with two unpaired electrons and 97% of the atoms' spin on one Co, it has 3 O at 1.93 to 2.02 Å, where Sn had 3 O at 2.14 to 2.20 Å, and lies 0.8 Å off the site. At a charge of −3, it has 2 O at 1.83 to 1.92 Å and 1 P at 2.17 Å, where Sn had 3 O at 2.14 to 2.20 Å (of which 1 O is now 2.68 Å away), and lies 1.7 Å off the site, and 2 Sn atoms have moved 0.9 Å towards the defect's site.", "Formation energy, not settled: 1.36 eV with the Fermi level in mid-gap (1.01 eV at the valence-band top and −0.19 eV at the conduction-band bottom), under the conditions of growth that favour the defect most, with chemical potentials, counted from the elements at 0 K, of −0.12 eV for Co and −0.49 eV for Sn, in equilibrium with solid SnP₂O₆F₂ from OQMD, solid Co₂P (structure by analogy), solid SnF₂ from the Materials Project and solid SnPO₄ (structure by analogy). Where the energy is below zero, the defect would form until it had moved the Fermi level.", "At a charge of −1 the defect can capture a hole from the valence-band top, which frees 3.36 eV. Its luminescence isn't settled, since its levels aren't, so these numbers are only for information. The atoms then move, by 9.6 amu^½ Å in mass-weighted distance, and give 1.44 eV to phonons, so the emission peaks at 1.92 eV. Of that relaxation, 0.35 eV is the correction for the cell's size, mostly for the ions' polarisation beyond it. The motion and its forces are only those within the cell. By the forces that set off that motion, the phonons' mean energy is 60 meV, and so the Huang–Rhys factor is 24. That makes the band 0.69 eV wide at half its height in the cold, and 0.76 eV at 300 K. The two states' parabolas cross 0.64 eV up, which is the classical barrier to capture without light. Any error in HSE06's gap passes into these energies.", "At a charge of +3 at least one starting structure didn't settle, or rearranged the whole cell, and is left out. Where Co has a partly filled d or f shell, its levels are less sure, since r²SCAN misplaces such a shell. At a charge of +3 a state with four unpaired electrons lay lowest in PBEsol, but had some of its charge in a band. So the one that was kept, with no unpaired electrons, may be an excited state, and that charge more stable than it seems. That near the conduction-band bottom, and at so high a charge, (−1/−3) may not lie in the gap at all, given the error of the correction for the cell's size.", "These further numbers aren't settled. A state at a charge of +2 isn't counted, since the whole cell rearranged. If it is counted, then by r²SCAN+rVV10's own states, at +3, +2, +1, 0, −1, −2 and −3, the uncounted state at a charge of +2 misses being stable by 1.05 eV."]}, "run_times": {"this_property": ["Our DFT code, r²SCAN single point (24 atoms, 24 k-points): 14 s on 4 vCPUs (AMD EPYC).", "Our DFT code, r²SCAN single point (24 atoms, 112 k-points): 11 s on 16 vCPUs (AMD EPYC).", "Our DFT code, r²SCAN single point with band energies, 3 runs (24 atoms): from 7 s (24 k-points, bands at 24 k-points) to 13 s (56 k-points, bands at 4 k-points) on 16 vCPUs (AMD EPYC), summing to 33 s.", "Our DFT code, HSE06 single point with band energies (24 atoms, 18 k-points, bands at 1 k-point): 2.1 min on 16 vCPUs (AMD EPYC).", "Our DFT code, r²SCAN DFPT Γ-point phonons, permittivity and Born charges with their ground state (24 atoms, 24 k-points, further k-points of its own for the field's response): 65 s on 16 vCPUs (AMD EPYC).", "pydefect, finite-size charge corrections, 46 runs: 2 to 3 s each on 4 vCPUs, summing to 1.9 min.", "Its runs, timed or not, include those on the perfect crystal, and any on an element, but not those behind its hull of competing phases."]}}